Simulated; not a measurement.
{"formula": "ScMgSb", "space_group": "P4/nmm", "property": "magnetic ground state among collinear orders", "method": {"name": "r²SCAN", "program": "dft", "known_error": "On metals with no moment on V to Ni or in an f shell in our tests, it told rightly whether a magnet has a net moment or is an antiferromagnet in 4 of 7, gave moments to 7 of 18 that have no magnetic order, and made weak magnets' moments several times too large. Its competing phases and elements may have used any of our builds. Put on one zero, their energies agreed within 0.13 meV per atom in nine of ten, but about one magnetic run in fifty ended in another state."}, "notes": ["The moments are spins alone, and a site's is that within a sphere whose radius is about 0.4 of its atom's shortest bond.", "The values with spin–orbit coupling rest on a further run, with no atom moved and the spins started along c. All the others leave it out.", "The polarisation is averaged over about 0.1 eV.", "r²SCAN can give a metal moments that are too large, or that the real one lacks, and can choose the wrong order."], "caution": "Some of these results are doubtful; see the notes after them.", "values": {"magnetic_order": "ferromagnetic", "kind_of_order_is_decided_in_this_method": false, "net_moment_μB_per_formula_unit": 0.58, "magnetisation_T": 0.094, "site_moments_μB": {"Sc": 0.39}, "spin_polarisation_at_fermi_level_percent": 51, "with_spin_orbit": {"sizes_of_spin_moments_μB": {"Sc": 0.38}, "net_spin_moment_μB_per_formula_unit": 0.56}, "without_it_on_the_same_k_points": {"sizes_of_spin_moments_μB": {"Sc": 0.38}, "net_spin_moment_μB_per_formula_unit": 0.56}, "list_of_orders": [{"order": "parallel spins", "energy_meV_per_magnetic_atom": 0}, {"order": "spins opposed in none of the Sc–Sc pairs at 3.16 Å, none at 4.46 Å and all at 7.21 Å", "energy_meV_per_magnetic_atom": 2.7}, {"order": "spins opposed in half of the Sc–Sc pairs at 3.16 Å, all at 4.46 Å and half at 7.21 Å", "energy_meV_per_magnetic_atom": 13.8}, {"order": "spins opposed in half of the Sc–Sc pairs at 3.16 Å, all at 4.46 Å and all at 7.21 Å", "energy_meV_per_magnetic_atom": 14.3}]}, "structure": {"origin_choice": 2, "cell": {"a": 4.463, "c": 7.215}, "sites": [["Sc", "2a", 0.75, 0.25, 0], ["Mg", "2c", 0.25, 0.25, 0.3257], ["Sb", "2c", 0.25, 0.25, 0.724]], "relaxed_in": "r²SCAN", "starting_structure": "a calculated one from the Alexandria database"}, "ground_state": {"method": "r²SCAN", "program": "dft", "energy_above_hull_meV_per_atom": 92}, "notes_on_the_results": {"notes": ["By their coarse meshes of k-points, the list's energies can be several meV off.", "The magnetic order is undecided, since the lowest states are too close to rank with confidence. One of them has opposed spins and no net moment, and the values are for another.", "This is the lowest state found from ten collinear starts. The list's distances and energies, per Sc, are from rougher runs with fewer k-points, on the structure relaxed from parallel spins. With the full k-points, and relaxed only where that promised a gain, the best other state lies 3.1 meV per Sc higher. The list leaves out further states, from +18.4 up."]}}